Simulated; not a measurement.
{"formula": "RuSb2", "space_group": "Pnnm", "property": "sound speeds, the Debye temperature, and rough estimates of the thermal conductivity", "method": {"name": "Christoffel's equation for sound, starting from the crystal as relaxed in OFR2", "program": "VASP 6.6.1", "run_in": "OFR2", "by_quantity": ["Debye temperature, longitudinal speed of sound, transverse speed of sound: OFR2, from the elastic constants"], "in_general": "The elastic constants, from strained cells in the ground state's own method, give the speeds and the Debye temperature. Cahill's model gives the conductivity of a glass, and Slack's formula a rough one for the crystal, with no scattering calculated and the anharmonicity guessed from Poisson's ratio. In our test on 51 measured crystals, with r²SCAN's elastic constants, Slack's was typically off by a factor of 2.6, either way. The ground state's own program gives the stresses. Our own scripts fit the elastic constants to them, and apply the published formulas."}, "structure": {"cell": {"a": 5.953, "b": 6.676, "c": 3.193}, "sites": [["Ru", "2a", 0, 0, 0], ["Sb", "4g", 0.1822, 0.3584, 0]], "relaxed_in": "OFR2", "starting_structure": "a measured one from the Crystallography Open Database"}, "values": {"longitudinal_sound_speed_of_a_polycrystal_in_km/s": 5.24, "shear_sound_speed_of_a_polycrystal_in_km/s": 3.1, "Debye_mean_of_the_sound_speeds_in_km/s": 3.4, "highest_sound_speed_in_any_direction_in_km/s": 5.93, "lowest_sound_speed_in_any_direction_in_km/s": 2.4, "acoustic_impedance_of_a_polycrystal_in_MRayl": 47.2, "Debye_temperature_from_the_elastic_constants_in_K": 366, "least_lattice_thermal_conductivity_at_300_K_by_Cahill's_model_in_W/(m_K)": 0.76, "lattice_thermal_conductivity_at_300_K_by_Slack's_formula_in_W/(m_K)": 25.8}, "notes_on_the_results": {"notes": ["Sound, from the elastic constants by VASP's OFR2: in a polycrystal 5.24 km/s lengthwise and 3.10 in shear, from a bulk modulus of 131 GPa, a shear modulus of 86.9 GPa and a density of 9.02 g/cm³. Its acoustic impedance is 47.2 MRayl.", "The three waves' speeds in km/s are 5.31, 3.71 and 3.30 along a; 5.84, 3.71 and 2.40 along b; 4.79, 3.30 and 2.40 along c. Over all directions they range from 2.40 to 5.93.", "Debye temperature: 366 K, from a mean speed of 3.40 km/s, which is over the single crystal's directions and weights the slowest waves most.", "Cahill's model gives 0.76 W/(m K) at 300 K for the conductivity that its lattice would have as a glass, which is roughly the least that it could have.", "Slack's formula gives 26 W/(m K) at 300 K, for 6 atoms in the primitive cell and a Grüneisen parameter of 1.40, which is only guessed from Poisson's ratio, 0.23. No scattering of phonons was calculated."]}, "run_times": {"this_calculation": ["The learned potential PET-OMat, finite-difference Hessian to precondition DFT's relaxation, 6 runs (6 atoms): 9 to 10 s each on 4 vCPUs (Intel Xeon), summing to 59 s.", "VASP, OFR2 relaxation in a fixed cell for the elastic constants, 6 runs (6 atoms, 2,520 k-points): from 16 min (2 steps) to 32 min (3 steps) on 32 vCPUs (AMD EPYC), summing to 2.2 h.", "Together these used 71 vCPU-hours."]}}